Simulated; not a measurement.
{"formula": "SmCH", "space_group": "C2/m", "property": "orbital make-up of the electronic states", "method": {"name": "r²SCAN, with Löwdin's projections of the states", "program": "our DFT code", "known_error": "In our tests on 61 crystals, our DFT code and VASP agreed within 0.05 eV on a centre and 1 point on a share nine times in ten, but another choice of orbitals often changes a share by 10 to 60% of itself, and typically moves a centre by 0.1 eV, or by 0.3 for an early metal's d and 0.7 for a metal's p."}, "notes": ["Our DFT code projects the states on free atoms' orbitals, made orthogonal by Löwdin's method, and our own script averages over energy, so counts and shares are approximate.", "A shell's centre is the mean energy of the middle 80% of its filled states, over all its element's atoms, and its marks are the means around their 10% and 90% points. Its count includes its share of the bonds, so a formally empty shell has one too.", "Energies are from the Fermi level, and states are counted down to −12 eV, or −17 for Sm 5d and C 2p. A shell may have gaps between its marks, so its centre is a mean and needn't be a level. Weight in a distant band can pull a mark far out, and the centre too.", "Densities of states are of both spins, and are converged to about 5%, except beside narrow peaks and in dips. Those at the Fermi level are averaged over about 0.1 eV, so beside a steep edge they take in its tail.", "The rest of the states lies in shells that aren't named, such as most elements' outer s, or in no orbital, as between the atoms. Most metals' empty p shells aren't projected on, so their neighbours' counts and shares take in part of that weight.", "The d shell of Sm is wide enough to take in part of the neighbours' states, so its weight in the filled states and at the Fermi level can be too high.", "The remaining notes are on the crystal's structure and ground state.", "Sm is calculated as trivalent, with its 4f electrons held in the core, so their moment and levels are left out. Its PAW file is pslibrary's, regenerated with an added f projector that was set by agreement with VASP."], "values": {"filled_shells": {"Sm 5d": {"electrons_per_atom": 2.0, "centre_eV": -3.46, "lower_mark_eV": -7.2, "upper_mark_eV": -0.4}, "C 2p": {"electrons_per_atom": 3.0, "centre_eV": -4.83, "lower_mark_eV": -9.9, "upper_mark_eV": -2.5}, "H 1s": {"electrons_per_atom": 1.2, "centre_eV": -4.39, "lower_mark_eV": -5.8, "upper_mark_eV": -3.5}}, "states_at_the_fermi_level_per_eV_per_atom": 0.21, "mean_states_per_eV_per_atom_in_ranges_from_the_fermi_level": {"−1.5 to 0 eV": 0.19, "−0.3 to 0 eV": 0.22, "0 to 0.3 eV": 0.19, "0 to 1.5 eV": 0.24}, "shares_at_the_fermi_level_percent": {"Sm 5d": 67, "C 2p": 28, "H 1s": 2, "the rest": 4}, "states_at_the_fermi_level_per_eV_per_atom_of_its_element": {"Sm 5d": 0.42, "C 2p": 0.18, "H 1s": 0.012}}, "structure": {"cell": {"a": 7.001, "b": 3.813, "c": 6.383, "beta": 95.9}, "sites": [["Sm", "4i", 0.15, 0, 0.2491], ["C", "4i", 0.4295, 0, 0.0591], ["H", "4i", 0.1874, 0, 0.6103]], "relaxed_in": "r²SCAN", "starting_structure": "a calculated one from the Alexandria database"}, "ground_state": {"method": "r²SCAN", "program": "our DFT code", "energy_above_hull_meV_per_atom": 0, "magnetic_order_without_4f_moments": "none"}, "notes_on_the_results": {"notes": ["Within 1.5 eV of the Fermi level the density of states, per eV and atom and averaged over about 0.1 eV, is highest (0.28) at +0.70 eV. Within 1.5 eV of the Fermi level it is lowest (0.13) at the lower end of that range."]}, "run_times": {"this_property": ["Our DFT code, r²SCAN single point with density of states (6 atoms, 726 k-points, 4,400-point k-mesh for the density of states): 27 s on 16 vCPUs (Intel Xeon)."]}}